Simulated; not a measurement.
{"formula": "Ca3AlP3", "space_group": "Pnma", "property": "point defect", "of": {"defect": "Al on Ca's site", "site": ["Ca", "4c", 0.2732, 0.25, 0.2902]}, "method": {"name": "DD-RSH-CAM supercell at one k-point, with the atoms held where r²SCAN left them after a search in PBEsol, and corrected for its size", "program": "VASP 6.6.1, with our DFT code for the band gap and the permittivities, and pydefect 0.10.1 for the correction"}, "notes": ["Charges from +1 to −1 were calculated, in a supercell of 84 atoms whose images lie 12.0 Å apart. There, at one mean-value k-point, away from Γ, VASP relaxed twelve defect structures with PBEsol, and then, with r²SCAN, the best at each charge that the defect held. A relaxation stops, often at its first step in the second functional, once it is predicted to gain under 4 meV more in the first or 8 meV in the second, and that gain is counted. One that runs out of steps may have up to 50 meV left. The size correction (after Kumagai and Oba) uses a static permittivity of 15.0 to 16.9 by axis. Of three sites it is on the one that is lowest at a charge of +1, by 0.45 and 0.61 eV in PBEsol. Its other charges were started only there, and on another site its levels may differ.", "Only the nearest neighbours are listed, so longer bonds may be left out.", "A shallow level's depth isn't the hybrid's own, since the model takes its mass and permittivity from the study in r²SCAN.", "The remaining notes are on the crystal's structure and ground state.", "The gap in r²SCAN is typically 20 to 30% too narrow, by our tests."], "caution": "Some of these results are doubtful; see the notes after them.", "values": {"host_band_gap_eV": 1.73, "stable_charges": [1, 0], "transition_levels": [{"charges": "+1/0", "above_valence_band_eV": 1.71, "below_conduction_band_eV": 0.02, "kind": "shallow donor"}]}, "structure": {"cell": {"a": 11.985, "b": 4.072, "c": 13.081}, "sites": [["Ca", "4c", 0.0716, 0.25, 0.1043], ["Ca", "4c", 0.2732, 0.25, 0.2902], ["Ca", "4c", 0.3548, 0.25, 0.001], ["Al", "4c", 0.0568, 0.25, 0.7027], ["P", "4c", 0.0414, 0.25, 0.3506], ["P", "4c", 0.0976, 0.25, 0.8822], ["P", "4c", 0.24, 0.25, 0.6271]], "relaxed_in": "r²SCAN", "starting_structure": "a calculated one from the Alexandria database"}, "ground_state": {"method": "r²SCAN", "program": "our DFT code", "energy_above_hull_meV_per_atom": 0, "magnetic_order": "none"}, "notes_on_the_results": {"notes": ["VASP then ran DD-RSH-CAM on two of the defect's structures and on the perfect cell, with the atoms held. Those are the states that were stable in r²SCAN or might become so, and the hybrid hasn't tested any other charge. The valence-band top is the perfect cell's highest level, moved by r²SCAN's step from its k-point to the true top, and the gap of 1.7 eV is DD-RSH-CAM's by our DFT code. DD-RSH-CAM's share of exact exchange falls from 100% at short range to 13% at long range, which is the inverse of the crystal's electronic permittivity, and is half way between at 0.4 Å.", "As the Fermi level rises through the gap, the defect's charge goes from +1 to 0. (+1/0) is shallow: no deeper state of its electron was found, and a hydrogen-like model with a calculated band mass of 0.39 free-electron masses binds it by roughly 0.021 eV. No negative state was found to be stable in the gap.", "Counting from the valence-band top, the study from r²SCAN's energies, in HSE06's gap of 1.6 eV, has (+1/0) shallow, about 0.021 eV from the conduction-band bottom by a hydrogen-like model.", "At a charge of +1, it has 5 P at 2.59 to 2.77 Å, 2 Al at 3.03 Å and 1 Ca at 3.33 Å, where Ca had 5 P at 2.83 to 2.95 Å, 2 Al at 3.10 Å and 1 Ca at 3.43 Å.", "At a charge of −1 the extra electrons spread widely from each of the search's usual starting structures that settled in PBEsol, whose conduction band lies too low. So four distorted starting structures were relaxed again at a k-point where that band lies 0.50 eV higher. None gave a settled structure with those electrons localised in the gap. A DX centre isn't ruled out.", "The remaining notes are on the crystal's structure and ground state.", "Learned potentials relaxed some other structures of this formula and put them higher, and DFT didn't calculate them, so one may still be lower."], "on_the_method": {"known_error": "This sort of defect wasn't checked systematically, but donors' levels deeper than 0.1 eV were 0.4 eV from measured ones on average, and anion vacancies' 0.2 eV."}}, "run_times": {"this_property": ["Our DFT code, r²SCAN DFPT permittivity and Born charges with their ground state (28 atoms, 40 k-points, further k-points of its own for the field's response): 75 s on 16 vCPUs (AMD EPYC).", "Our DFT code, RPA@r²SCAN dielectric matrix at one q-point with its ground state (28 atoms, 2 k-points, 2,663 empty bands, 100 eV screening cutoff): 98 s on 16 vCPUs (AMD EPYC).", "Our DFT code, DD-RSH-CAM single point (28 atoms, 24 k-points): 3.5 min on 32 vCPUs (Intel Xeon).", "Our DFT code, r²SCAN single point (28 atoms, 20 k-points): 18 s on 4 vCPUs (AMD EPYC).", "Our DFT code, HSE06 single point (28 atoms, 24 k-points): 2.5 min on 32 vCPUs (AMD EPYC).", "Our DFT code, r²SCAN single point with band energies (28 atoms, 32 k-points, bands at 4 k-points): 25 s on 4 vCPUs (AMD EPYC).", "Our DFT code, r²SCAN DFPT Γ-point phonons, permittivity and Born charges with their ground state (28 atoms, 40 k-points, further k-points of its own for the field's response): 2.8 min on 16 vCPUs (AMD EPYC).", "pydefect, finite-size charge corrections, 19 runs: 2 to 6 s each on 4 vCPUs (AMD EPYC), summing to 59 s.", "Its runs, timed or not, include those on the perfect crystal, and the semilocal search for the defect's structures."]}}